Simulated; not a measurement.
{"formula": "MnSbO4", "space_group": "I4_1md", "property": "optical response and colour of a metal", "method": {"name": "r²SCAN+U (U = 1.7 eV on Mn)", "program": "dft", "known_error": "In our tests on 21 metals, its reflectance near 633 nm missed the measured one by 4 percentage points in the median, but by 19 to 28 in copper, TiN and AuAl₂, and in an earlier test by 38 in VN."}, "notes": ["The spectrum is that of independent particles, without local fields or spin–orbit coupling. The free electrons' damping isn't calculated, but taken as 0.1 eV. The transitions between bands are smeared by 0.1 eV, and their lifetimes, which would smooth peaks and dips, are left out.", "A reflectance is a flat surface's at normal incidence, and the colour is that of its mirror reflection in daylight. They and ε are means over polarisations. The film is free-standing and has that mean ε, and the sunlight is AM1.5G. The sphere is far smaller than the wavelength, and a value for a range is a mean over photon energy.", "These are the figures of the magnetic order that is given, and can change much with that order. The plasma energy and colour can be far off if the moments are false.", "The remaining notes are on the crystal's structure and ground state.", "r²SCAN+U can choose the wrong magnetic order, or give one to a crystal that really has none."], "caution": "Some of these results are doubtful; see the notes after them.", "structure": {"cell": {"a": 6.45, "c": 6.324}, "sites": [["Mn", "4a", 0, 0, 0], ["Sb", "4a", 0, 0, 0.4833], ["O", "8b", 0, 0.2027, 0.2484], ["O", "8b", 0, 0.1927, 0.7299]], "relaxed_in": "r²SCAN+U (U = 1.7 eV on Mn)", "starting_structure": "a calculated one from the Alexandria database"}, "values": {"unscreened_plasma_energy_of_free_electrons_eV": null, "polarisation_of_plasmon_and_onset": "none, as they are those of the mean ε", "lowest_plasmon_eV": null, "interband_onset_eV": null, "reflectance_percent": {"450 nm": 15, "550 nm": 13, "633 nm": 15, "650 nm": 15}, "permittivity_at_633_nm": {"ε1": 4.5, "ε2": 1.4}, "interband_ε2": {"0.5 eV": 7.6, "0.75 eV": 7.3, "1 eV": 2.9, "1.25 eV": 1.2, "1.5 eV": 1.0, "2 eV": 1.5, "3 eV": 1.0, "5 eV": 3.6}, "colour_CIELAB": {"L*": 43, "a*": 5, "b*": -4, "C*": 6}, "sunlight_absorbed_by_an_opaque_piece_percent": 84, "daylight_through_a_10_nm_film_percent": 86, "width_of_hyperbolic_range_eV": 0.0, "absorption_of_a_small_sphere_in_water_um2_per_um3": {"400 to 700 nm": 3.6, "700 to 1350 nm": 5.2}, "mean_interband_ε2_from_800_to_2500_nm": 3.9}, "ground_state": {"method": "r²SCAN+U", "program": "dft", "energy_above_hull_meV_per_atom": 13, "magnetic_order": "ferromagnetic", "kind_of_order_is_decided_in_this_method": false}, "notes_on_the_results": {"notes": ["In this method it is a semimetal, whose few free carriers depend on how the Fermi level is smeared. Their plasma energy comes out about 0.3 eV (0.3 across c and 0.2 along c), which is too rough to count as a value, and the plasmon gets none either.", "Up to 8 eV, the mean ε₂ of the transitions between bands has local peaks of 1.5 at 2.0 eV, 3.8 at 5.2 eV and 3.9 at 7.2 eV. It is already over 1 at 0.3 eV, the lowest energy that is looked at, so no onset is given. But it falls under 1 higher up. Counting only energies below 5 eV, it stays there longest from 2.27 eV, and that stretch ends at 2.99 eV.", "Between 0.5 and 5 eV, a small sphere of it in water absorbs with its most prominent peak at 1.00 eV, where its cross-section for each volume is 13 μm² per μm³ and ε is −0.80 + 3.8i for the polarisation that absorbs most. By 5 eV that cross-section has risen further, to 23. The sphere's plasmon needs ε₁ near −3.5 and a small ε₂.", "From 0.86 eV to 1.05 eV, ε₁ is negative for one polarisation and positive for another. But to count as hyperbolic it has to be larger in size than ε₂ in both, and no such range is 0.05 eV wide. Within that stretch it comes nearest at 0.96 eV, where ε is −1.1 + 5.0i across c and 5.6 + 1.1i along c.", "The remaining notes are on the crystal's structure and ground state.", "The crystal lies 13 meV per atom above another structure of this formula, one built by analogy with a form of CrSbO₄, in space group Cmmm.", "The magnetic order is undecided, since the lowest states are too close to rank with confidence.", "The gap depends on the order: in r²SCAN+U and on the same k-points, another state, with opposed spins and no net moment, has a gap of 0.90 eV.", "The crystal comes out as a metal with its U, which suits insulators: a U favours moments, and an order of charges or orbitals that would open a gap can be missed."]}, "run_times": {"this_property": ["r²SCAN+U single point with independent-particle optics (12 atoms, 768 k-points, 384-point k-mesh for the optics, 113 bands, k·p interpolation between the k-points, spin-polarised): 42 s on 16 vCPUs (AMD EPYC)."]}}